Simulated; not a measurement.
{"formula": "RbNaPbCl6", "space_group": "P312", "property": "effective masses", "method": {"name": "r²SCAN+rVV10 without spin–orbit coupling or phonons, as the bare bands' conductivity masses, averaged over each edge's carriers at 300 K", "program": "The DFT code and BoltzTraP2 26.3.1", "known_error": "We have no test on bands as narrow as its holes', whose masses depend strongly on the functional, and whose real carriers often hop as small polarons, while in our tests the electrons' masses of 12 semiconductors were 8% off HSE06's."}, "notes": ["A carrier's mass is the harmonic mean over directions.", "The distance to the next band is the least at one k-point, among the states within 0.1 eV of the edge.", "A density-of-states mass gives the effective density of states at 300 K, and can lie under the conductivity mass where a band isn't parabolic.", "The remaining notes are on the crystal's structure and ground state.", "The gap of a halide in r²SCAN+rVV10 is typically 25 to 35% too narrow, by our tests."], "values": {"electron_mass_mₑ": 1.6, "electron_masses_by_direction_mₑ": {"in the ab plane": 1.8, "along c": 1.4}, "electron_density_of_states_mass_mₑ": 1.4, "effective_density_of_conduction_states_at_300_K_per_cm3": 4e+19, "conduction_bottom_at": "Γ", "distance_to_the_next_conduction_band_eV": 4.82, "hole_mass_mₑ": 23, "hole_masses_by_direction_mₑ": {"in the ab plane": 41, "along c": 12}, "hole_density_of_states_mass_mₑ": 23, "effective_density_of_valence_states_at_300_K_per_cm3": 2.8e+21, "valence_top_at": "M", "distance_to_the_next_valence_band_eV": 0.0}, "structure": {"cell": {"a": 6.946, "c": 6.886}, "sites": [["Rb", "1a", 0, 0, 0], ["Na", "1d", "1/3", "2/3", 0.5], ["Pb", "1f", "2/3", "1/3", 0.5], ["Cl", "6l", 0.3819, 0.0235, 0.7153]], "relaxed_in": "r²SCAN+rVV10", "starting_structure": "a calculated one from the Alexandria database"}, "ground_state": {"method": "r²SCAN+rVV10", "program": "dft", "energy_above_hull_meV_per_atom": 54, "magnetic_order": "none"}, "run_times": {"this_property": ["r²SCAN+rVV10 single point with band energies, 2 runs (9 atoms, 4×4×4 k-mesh): 7 s (bands at 12 k-points) and 10 s (bands at 34 k-points) on 4 vCPUs (AMD EPYC).", "r²SCAN+rVV10 single point with band energies, 3 runs (9 atoms, 4×4×4 k-mesh): from 5 s (bands at 140 k-points) to 10 s (bands at 320 k-points) on 16 vCPUs (AMD EPYC), summing to 23 s.", "BoltzTraP2, band interpolation and Boltzmann transport (9 atoms, 9 bands, 146 irreducible k-points): 6 s on 4 vCPUs (Intel Xeon).", "Together these used 7.7 vCPU-minutes."]}}